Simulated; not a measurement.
{"formula": "CaCoP2O7", "space_group": "P-1", "property": "band gap and magnetic moments under pressure", "method": {"name": "r²SCAN+U (U = 2.3 eV on Co), from cells of slightly less and more volume with the shape and atoms relaxed, at 0 K", "program": "dft", "known_error": "In our tests of r²SCAN on nine mostly stiff crystals without moments, the gap's dE/d ln V was on average 1.0 eV from the measured one and its dE/dP 7 meV per GPa, though a soft crystal's error per GPa can be many times that, and those tests say nothing of a magnet's slopes."}, "notes": ["The remaining notes are on the crystal's structure and ground state.", "A crystal with this formula and space group has been made, but this one began from another, predicted structure, and needn't have the same arrangement of atoms.", "In our tests on oxides, the gap in r²SCAN with a U missed measured ones by 0.5 eV on average, and was about as often too wide as too narrow.", "r²SCAN+U can choose the wrong magnetic order, or give one to a crystal that really has none."], "caution": "Some of these results are doubtful; see the notes after them.", "values": {"gap_slope_with_pressure_meV_per_GPa": -7.4, "gap_slope_with_log_volume_eV": 0.54, "least_direct_gap_slope_with_log_volume_eV": 0.43, "log_moment_slope_with_log_volume": 0.0, "hydrostatic_bulk_modulus_GPa": 72.2}, "structure": {"cell": {"a": 6.565, "b": 6.462, "c": 6.544, "alpha": 83.16, "beta": 65.98, "gamma": 87.56}, "sites": [["Ca", "2i", 0.1914, 0.3694, 0.2634], ["Co", "2i", 0.225, 0.8505, 0.9001], ["P", "2i", 0.2544, 0.3585, 0.7666], ["P", "2i", 0.3252, 0.8729, 0.3617], ["O", "2i", 0.1326, 0.1777, 0.9474], ["O", "2i", 0.1383, 0.4383, 0.6179], ["O", "2i", 0.1509, 0.8786, 0.6008], ["O", "2i", 0.2565, 0.7643, 0.2071], ["O", "2i", 0.3025, 0.5268, 0.8869], ["O", "2i", 0.4328, 0.0857, 0.2514], ["O", "2i", 0.482, 0.27, 0.6009]], "relaxed_in": "r²SCAN+U (U = 2.3 eV on Co)", "starting_structure": "a calculated one from the Open Quantum Materials Database"}, "ground_state": {"method": "r²SCAN+U", "program": "dft", "energy_above_hull_meV_per_atom": 5, "band_gap_eV": 3.79, "magnetic_order": "antiferromagnetic"}, "notes_on_the_results": {"notes": ["With 2% less and more volume (steps of 0.02 in ln V), and the shape and atoms relaxed, in the same magnetic order, the pressure changes by +1.49 and −1.40 GPa, which is a bulk modulus of 72.2 GPa. Each 1% of volume changes a by 0.78%, b by 0.08% and c by 0.22%, and the angles too.", "The r²SCAN+U gap changes by −13 meV when squeezed and by +8 meV when stretched, so dE/d ln V is 0.54 eV and dE/dP is −7.4 meV per GPa. The two sides differ, so that slope is rough.", "The least direct gap changes by −11 meV when squeezed and by +6 meV when stretched, so its dE/d ln V is 0.43 eV and its dE/dP is −6.0 meV per GPa. The two sides differ, so that slope is rough.", "The integral of the spin density's size, which is 0.27 μB per atom, changes by 0.00% when squeezed and by −0.01% when stretched, so d ln m/d ln V is 0.00.", "A slope of under 1 eV in the volume is within the method's error, so even its sign is unsure.", "The remaining notes are on the crystal's structure and ground state.", "The crystal lies 5 meV per atom above another structure of this formula, one built by analogy with a form of CaCuP₂O₇, in space group P2_1/c."]}, "run_times": {"this_property": ["r²SCAN+U relaxation in a fixed cell, 11 runs (44 atoms, 90 k-points, spin-polarised): from 90 s (2 steps) to 3.7 min (5 steps) on 16 vCPUs (AMD EPYC), summing to 33 min.", "r²SCAN+U single point with band energies, 3 runs (44 atoms, 90 k-points, spin-polarised): from 74 s (bands at 46 k-points) to 1.9 min (bands at 81 k-points) on 16 vCPUs (AMD EPYC), summing to 4.7 min.", "Together these used 10 vCPU-hours."]}}